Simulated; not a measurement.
{"formula": "Cu2In2O5", "space_group": "Pna2_1", "property": "shifts of the vibrations at Γ with pressure", "method": {"name": "harmonic modes at Γ, from force constants by displacements in r²SCAN, in cells with 2% less and more volume, with the shape and atoms relaxed, in the same magnetic order", "program": "The DFT code, with our own scripts for the modes and their slopes", "known_error": "We haven't tested a magnet's slopes against measurement, but in 14 insulators without moments, half of 62 measured slopes, all under 10 cm⁻¹ per GPa, were met within 0.4."}, "notes": ["A Grüneisen parameter is −d ln ν/d ln V, and a slope is that times the frequency over the bulk modulus, both at zero pressure and 0 K.", "In our tests, two codes' Grüneisen parameters differed by up to 0.15 for lines above 170 cm⁻¹, and mostly by up to 0.4 for those from 90 to 150, and none under 90 was compared. For a line near 90 cm⁻¹ that pressure softens fast, they were −5.9 and −4.4.", "Polar modes are taken at their transverse frequencies.", "The remaining notes are on the crystal's structure and ground state.", "r²SCAN can choose the wrong magnetic order, or give one to a crystal that really has none."], "caution": "The crystal's structure or ground state is in some doubt; see the notes after the results.", "values": {"highest_mode_slope_cm-1_per_GPa": 5.2, "highest_mode_gruneisen_parameter": 1.18, "least_gruneisen_parameter_of_modes_from_50_cm-1": -0.9, "modes": [{"frequency_cm-1": 67, "symmetry": "A2", "allowed_in": "Raman", "gruneisen_parameter": -0.7, "slope_cm-1_per_GPa": -0.3, "kinetic_energy_and_motion": "In 53%, Cu 34%"}, {"frequency_cm-1": 69, "symmetry": "A1", "allowed_in": "Raman and infrared", "gruneisen_parameter": -0.9, "slope_cm-1_per_GPa": -0.4, "kinetic_energy_and_motion": "In 64%, Cu 19%, O 16%"}, {"frequency_cm-1": 70, "symmetry": "B1", "allowed_in": "Raman and infrared", "gruneisen_parameter": -0.8, "slope_cm-1_per_GPa": -0.4, "kinetic_energy_and_motion": "In 64%, Cu 20%, O 16%"}, {"frequency_cm-1": 74, "symmetry": "A2", "allowed_in": "Raman", "gruneisen_parameter": -0.1, "slope_cm-1_per_GPa": 0.0, "kinetic_energy_and_motion": "In 76%, O 17%"}, {"frequency_cm-1": 81, "symmetry": "A1", "allowed_in": "Raman and infrared", "gruneisen_parameter": -0.1, "slope_cm-1_per_GPa": -0.1, "kinetic_energy_and_motion": "In 42%, Cu 41%, O 18%"}, {"frequency_cm-1": 88, "symmetry": "B1", "allowed_in": "Raman and infrared", "gruneisen_parameter": -0.1, "slope_cm-1_per_GPa": 0.0, "kinetic_energy_and_motion": "In 74%"}, {"frequency_cm-1": 91, "symmetry": "B2", "allowed_in": "Raman and infrared", "gruneisen_parameter": -0.1, "slope_cm-1_per_GPa": 0.0, "kinetic_energy_and_motion": "In 62%, Cu 25%"}, {"frequency_cm-1": 93, "symmetry": "A2", "allowed_in": "Raman", "gruneisen_parameter": 0.1, "slope_cm-1_per_GPa": 0.1, "kinetic_energy_and_motion": "In 60%, Cu 27%"}, {"frequency_cm-1": 93, "symmetry": "A1", "allowed_in": "Raman and infrared", "gruneisen_parameter": 0.3, "slope_cm-1_per_GPa": 0.2, "kinetic_energy_and_motion": "In 75%"}, {"frequency_cm-1": 95, "symmetry": "A1", "allowed_in": "Raman and infrared", "gruneisen_parameter": 0.4, "slope_cm-1_per_GPa": 0.3, "kinetic_energy_and_motion": "In 64%, Cu 20%, O 16%"}, {"frequency_cm-1": 100, "symmetry": "B2", "allowed_in": "Raman and infrared", "gruneisen_parameter": -0.3, "slope_cm-1_per_GPa": -0.2, "kinetic_energy_and_motion": "In 78%"}, {"frequency_cm-1": 109, "symmetry": "A2", "allowed_in": "Raman", "gruneisen_parameter": 0.4, "slope_cm-1_per_GPa": 0.3, "kinetic_energy_and_motion": "In 78%"}, {"frequency_cm-1": 110, "symmetry": "B2", "allowed_in": "Raman and infrared", "gruneisen_parameter": 0.3, "slope_cm-1_per_GPa": 0.2, "kinetic_energy_and_motion": "In 73%, Cu 16%"}, {"frequency_cm-1": 118, "symmetry": "B1", "allowed_in": "Raman and infrared", "gruneisen_parameter": 0.1, "slope_cm-1_per_GPa": 0.1, "kinetic_energy_and_motion": "Cu 81%"}, {"frequency_cm-1": 118, "symmetry": "A1", "allowed_in": "Raman and infrared", "gruneisen_parameter": 0.1, "slope_cm-1_per_GPa": 0.1, "kinetic_energy_and_motion": "Cu 82%"}, {"frequency_cm-1": 121, "symmetry": "B2", "allowed_in": "Raman and infrared", "gruneisen_parameter": -0.2, "slope_cm-1_per_GPa": -0.2, "kinetic_energy_and_motion": "Cu 84%"}, {"frequency_cm-1": 121, "symmetry": "A2", "allowed_in": "Raman", "gruneisen_parameter": -0.3, "slope_cm-1_per_GPa": -0.3, "kinetic_energy_and_motion": "Cu 93%"}, {"frequency_cm-1": 132, "symmetry": "A2", "allowed_in": "Raman", "gruneisen_parameter": 0.3, "slope_cm-1_per_GPa": 0.3, "kinetic_energy_and_motion": "In 51%, Cu 35%"}, {"frequency_cm-1": 132, "symmetry": "B2", "allowed_in": "Raman and infrared", "gruneisen_parameter": 0.4, "slope_cm-1_per_GPa": 0.3, "kinetic_energy_and_motion": "In 53%, Cu 34%"}, {"frequency_cm-1": 132, "symmetry": "B1", "allowed_in": "Raman and infrared", "gruneisen_parameter": 0.2, "slope_cm-1_per_GPa": 0.2, "kinetic_energy_and_motion": "Cu 71%, In 26%"}, {"frequency_cm-1": 137, "symmetry": "A1", "allowed_in": "Raman and infrared", "gruneisen_parameter": 0.2, "slope_cm-1_per_GPa": 0.2, "kinetic_energy_and_motion": "Cu 74%, In 24%"}, {"frequency_cm-1": 145, "symmetry": "B1", "allowed_in": "Raman and infrared", "gruneisen_parameter": 1.3, "slope_cm-1_per_GPa": 1.3, "kinetic_energy_and_motion": "In 53%, Cu 32%"}, {"frequency_cm-1": 148, "symmetry": "B2", "allowed_in": "Raman and infrared", "gruneisen_parameter": 0.3, "slope_cm-1_per_GPa": 0.3, "kinetic_energy_and_motion": "Cu 65%, In 32%"}, {"frequency_cm-1": 148, "symmetry": "A1", "allowed_in": "Raman and infrared", "gruneisen_parameter": 0.5, "slope_cm-1_per_GPa": 0.5, "kinetic_energy_and_motion": "In 58%, Cu 33%"}, {"frequency_cm-1": 150, "symmetry": "A2", "allowed_in": "Raman", "gruneisen_parameter": 0.3, "slope_cm-1_per_GPa": 0.3, "kinetic_energy_and_motion": "Cu 56%, In 41%"}, {"frequency_cm-1": 156, "symmetry": "B1", "allowed_in": "Raman and infrared", "gruneisen_parameter": 0.8, "slope_cm-1_per_GPa": 0.8, "kinetic_energy_and_motion": "In 81%"}, {"frequency_cm-1": 168, "symmetry": "A2", "allowed_in": "Raman", "gruneisen_parameter": 0.6, "slope_cm-1_per_GPa": 0.7, "kinetic_energy_and_motion": "In 46%, Cu 39%"}, {"frequency_cm-1": 170, "symmetry": "B2", "allowed_in": "Raman and infrared", "gruneisen_parameter": 0.63, "slope_cm-1_per_GPa": 0.8, "kinetic_energy_and_motion": "In 48%, Cu 40%"}, {"frequency_cm-1": 176, "symmetry": "B1", "allowed_in": "Raman and infrared", "gruneisen_parameter": 1.18, "slope_cm-1_per_GPa": 1.4, "kinetic_energy_and_motion": "In 75%, Cu 17%"}, {"frequency_cm-1": 183, "symmetry": "B1", "allowed_in": "Raman and infrared", "gruneisen_parameter": 0.84, "slope_cm-1_per_GPa": 1.1, "kinetic_energy_and_motion": "In 49%, Cu 42%"}, {"frequency_cm-1": 193, "symmetry": "B2", "allowed_in": "Raman and infrared", "gruneisen_parameter": 0.95, "slope_cm-1_per_GPa": 1.3, "kinetic_energy_and_motion": "Cu 48%, In 31%, O 21%"}, {"frequency_cm-1": 195, "symmetry": "A2", "allowed_in": "Raman", "gruneisen_parameter": 0.93, "slope_cm-1_per_GPa": 1.3, "kinetic_energy_and_motion": "Cu 52%, In 29%, O 20%"}, {"frequency_cm-1": 210, "symmetry": "B1", "allowed_in": "Raman and infrared", "gruneisen_parameter": 0.84, "slope_cm-1_per_GPa": 1.2, "kinetic_energy_and_motion": "Cu 55%, In 32%"}, {"frequency_cm-1": 212, "symmetry": "B2", "allowed_in": "Raman and infrared", "gruneisen_parameter": 1.27, "slope_cm-1_per_GPa": 1.9, "kinetic_energy_and_motion": "In 58%, Cu 30%"}, {"frequency_cm-1": 213, "symmetry": "A2", "allowed_in": "Raman", "gruneisen_parameter": 1.32, "slope_cm-1_per_GPa": 2.0, "kinetic_energy_and_motion": "In 62%, Cu 27%"}, {"frequency_cm-1": 214, "symmetry": "B1", "allowed_in": "Raman and infrared", "gruneisen_parameter": 0.58, "slope_cm-1_per_GPa": 0.9, "kinetic_energy_and_motion": "Cu 77%, O 19%"}, {"frequency_cm-1": 219, "symmetry": "A1", "allowed_in": "Raman and infrared", "gruneisen_parameter": 0.96, "slope_cm-1_per_GPa": 1.5, "kinetic_energy_and_motion": "Cu 45%, In 42%"}, {"frequency_cm-1": 236, "symmetry": "A1", "allowed_in": "Raman and infrared", "gruneisen_parameter": 1.1, "slope_cm-1_per_GPa": 1.8, "kinetic_energy_and_motion": "In 67%, Cu 26%"}, {"frequency_cm-1": 237, "symmetry": "A1", "allowed_in": "Raman and infrared", "gruneisen_parameter": 0.82, "slope_cm-1_per_GPa": 1.4, "kinetic_energy_and_motion": "Cu 43%, In 41%, O 16%"}, {"frequency_cm-1": 238, "symmetry": "A2", "allowed_in": "Raman", "gruneisen_parameter": 0.91, "slope_cm-1_per_GPa": 1.5, "kinetic_energy_and_motion": "Cu 59%, In 21%, O 20%"}, {"frequency_cm-1": 238, "symmetry": "B2", "allowed_in": "Raman and infrared", "gruneisen_parameter": 0.93, "slope_cm-1_per_GPa": 1.5, "kinetic_energy_and_motion": "Cu 60%, O 20%, In 19%"}, {"frequency_cm-1": 259, "symmetry": "A2", "allowed_in": "Raman", "gruneisen_parameter": 0.82, "slope_cm-1_per_GPa": 1.5, "kinetic_energy_and_motion": "Cu 53%, In 29%, O 17%"}, {"frequency_cm-1": 261, "symmetry": "A1", "allowed_in": "Raman and infrared", "gruneisen_parameter": 0.7, "slope_cm-1_per_GPa": 1.3, "kinetic_energy_and_motion": "Cu 55%, O 31%"}, {"frequency_cm-1": 261, "symmetry": "B2", "allowed_in": "Raman and infrared", "gruneisen_parameter": 0.95, "slope_cm-1_per_GPa": 1.7, "kinetic_energy_and_motion": "Cu 53%, In 32%"}, {"frequency_cm-1": 272, "symmetry": "B1", "allowed_in": "Raman and infrared", "gruneisen_parameter": 0.9, "slope_cm-1_per_GPa": 1.7, "kinetic_energy_and_motion": "Cu 48%, O 33%, In 19%"}, {"frequency_cm-1": 309, "symmetry": "A2", "allowed_in": "Raman", "gruneisen_parameter": 1.77, "slope_cm-1_per_GPa": 3.8, "kinetic_energy_and_motion": "O 96%"}, {"frequency_cm-1": 312, "symmetry": "B1", "allowed_in": "Raman and infrared", "gruneisen_parameter": 1.75, "slope_cm-1_per_GPa": 3.8, "kinetic_energy_and_motion": "O 95%"}, {"frequency_cm-1": 313, "symmetry": "B2", "allowed_in": "Raman and infrared", "gruneisen_parameter": 1.66, "slope_cm-1_per_GPa": 3.6, "kinetic_energy_and_motion": "O 97%"}, {"frequency_cm-1": 315, "symmetry": "A1", "allowed_in": "Raman and infrared", "gruneisen_parameter": 1.74, "slope_cm-1_per_GPa": 3.8, "kinetic_energy_and_motion": "O 94%"}, {"frequency_cm-1": 315, "symmetry": "B2", "allowed_in": "Raman and infrared", "gruneisen_parameter": 1.7, "slope_cm-1_per_GPa": 3.7, "kinetic_energy_and_motion": "O 97%"}, {"frequency_cm-1": 321, "symmetry": "A2", "allowed_in": "Raman", "gruneisen_parameter": 1.77, "slope_cm-1_per_GPa": 4.0, "kinetic_energy_and_motion": "O 96%"}, {"frequency_cm-1": 331, "symmetry": "A1", "allowed_in": "Raman and infrared", "gruneisen_parameter": 1.79, "slope_cm-1_per_GPa": 4.1, "kinetic_energy_and_motion": "O 93%"}, {"frequency_cm-1": 334, "symmetry": "B1", "allowed_in": "Raman and infrared", "gruneisen_parameter": 1.74, "slope_cm-1_per_GPa": 4.0, "kinetic_energy_and_motion": "O 94%"}, {"frequency_cm-1": 339, "symmetry": "B1", "allowed_in": "Raman and infrared", "gruneisen_parameter": 1.44, "slope_cm-1_per_GPa": 3.4, "kinetic_energy_and_motion": "O 93%; stretches Cu–O"}, {"frequency_cm-1": 346, "symmetry": "B2", "allowed_in": "Raman and infrared", "gruneisen_parameter": 1.1, "slope_cm-1_per_GPa": 2.6, "kinetic_energy_and_motion": "O 80%"}, {"frequency_cm-1": 346, "symmetry": "A1", "allowed_in": "Raman and infrared", "gruneisen_parameter": 1.24, "slope_cm-1_per_GPa": 3.0, "kinetic_energy_and_motion": "O 85%"}, {"frequency_cm-1": 348, "symmetry": "A2", "allowed_in": "Raman", "gruneisen_parameter": 1.09, "slope_cm-1_per_GPa": 2.6, "kinetic_energy_and_motion": "O 89%; stretches Cu–O"}, {"frequency_cm-1": 352, "symmetry": "A2", "allowed_in": "Raman", "gruneisen_parameter": 1.15, "slope_cm-1_per_GPa": 2.8, "kinetic_energy_and_motion": "O 84%"}, {"frequency_cm-1": 353, "symmetry": "B2", "allowed_in": "Raman and infrared", "gruneisen_parameter": 1.12, "slope_cm-1_per_GPa": 2.8, "kinetic_energy_and_motion": "O 97%; stretches Cu–O"}, {"frequency_cm-1": 356, "symmetry": "B1", "allowed_in": "Raman and infrared", "gruneisen_parameter": 1.01, "slope_cm-1_per_GPa": 2.5, "kinetic_energy_and_motion": "O 69%, Cu 24%; stretches Cu–O"}, {"frequency_cm-1": 359, "symmetry": "A1", "allowed_in": "Raman and infrared", "gruneisen_parameter": 1.41, "slope_cm-1_per_GPa": 3.5, "kinetic_energy_and_motion": "O 75%, Cu 16%"}, {"frequency_cm-1": 361, "symmetry": "A2", "allowed_in": "Raman", "gruneisen_parameter": 1.35, "slope_cm-1_per_GPa": 3.4, "kinetic_energy_and_motion": "O 87%"}, {"frequency_cm-1": 369, "symmetry": "B1", "allowed_in": "Raman and infrared", "gruneisen_parameter": 1.43, "slope_cm-1_per_GPa": 3.7, "kinetic_energy_and_motion": "O 88%"}, {"frequency_cm-1": 374, "symmetry": "A1", "allowed_in": "Raman and infrared", "gruneisen_parameter": 1.42, "slope_cm-1_per_GPa": 3.7, "kinetic_energy_and_motion": "O 88%"}, {"frequency_cm-1": 375, "symmetry": "B1", "allowed_in": "Raman and infrared", "gruneisen_parameter": 1.27, "slope_cm-1_per_GPa": 3.3, "kinetic_energy_and_motion": "O 89%"}, {"frequency_cm-1": 381, "symmetry": "B2", "allowed_in": "Raman and infrared", "gruneisen_parameter": 1.56, "slope_cm-1_per_GPa": 4.1, "kinetic_energy_and_motion": "O 87%"}, {"frequency_cm-1": 395, "symmetry": "B2", "allowed_in": "Raman and infrared", "gruneisen_parameter": 1.13, "slope_cm-1_per_GPa": 3.1, "kinetic_energy_and_motion": "O 88%"}, {"frequency_cm-1": 404, "symmetry": "A2", "allowed_in": "Raman", "gruneisen_parameter": 1.23, "slope_cm-1_per_GPa": 3.5, "kinetic_energy_and_motion": "O 81%, Cu 16%; stretches Cu–O"}, {"frequency_cm-1": 404, "symmetry": "A1", "allowed_in": "Raman and infrared", "gruneisen_parameter": 1.01, "slope_cm-1_per_GPa": 2.8, "kinetic_energy_and_motion": "O 93%; stretches Cu–O"}, {"frequency_cm-1": 406, "symmetry": "B2", "allowed_in": "Raman and infrared", "gruneisen_parameter": 1.29, "slope_cm-1_per_GPa": 3.6, "kinetic_energy_and_motion": "O 72%, Cu 27%; stretches Cu–O"}, {"frequency_cm-1": 406, "symmetry": "B1", "allowed_in": "Raman and infrared", "gruneisen_parameter": 1.48, "slope_cm-1_per_GPa": 4.2, "kinetic_energy_and_motion": "O 94%"}, {"frequency_cm-1": 410, "symmetry": "A2", "allowed_in": "Raman", "gruneisen_parameter": 1.36, "slope_cm-1_per_GPa": 3.9, "kinetic_energy_and_motion": "O 83%"}, {"frequency_cm-1": 417, "symmetry": "A1", "allowed_in": "Raman and infrared", "gruneisen_parameter": 1.43, "slope_cm-1_per_GPa": 4.2, "kinetic_energy_and_motion": "O 77%, Cu 21%; stretches Cu–O"}, {"frequency_cm-1": 421, "symmetry": "A1", "allowed_in": "Raman and infrared", "gruneisen_parameter": 1.51, "slope_cm-1_per_GPa": 4.4, "kinetic_energy_and_motion": "O 75%, Cu 23%; stretches Cu–O"}, {"frequency_cm-1": 424, "symmetry": "B2", "allowed_in": "Raman and infrared", "gruneisen_parameter": 1.45, "slope_cm-1_per_GPa": 4.3, "kinetic_energy_and_motion": "O 90%"}, {"frequency_cm-1": 426, "symmetry": "A2", "allowed_in": "Raman", "gruneisen_parameter": 1.38, "slope_cm-1_per_GPa": 4.1, "kinetic_energy_and_motion": "O 88%; stretches Cu–O"}, {"frequency_cm-1": 435, "symmetry": "A1", "allowed_in": "Raman and infrared", "gruneisen_parameter": 0.96, "slope_cm-1_per_GPa": 2.9, "kinetic_energy_and_motion": "O 87%; stretches Cu–O"}, {"frequency_cm-1": 437, "symmetry": "B1", "allowed_in": "Raman and infrared", "gruneisen_parameter": 1.02, "slope_cm-1_per_GPa": 3.1, "kinetic_energy_and_motion": "O 89%; stretches Cu–O"}, {"frequency_cm-1": 445, "symmetry": "A1", "allowed_in": "Raman and infrared", "gruneisen_parameter": 1.22, "slope_cm-1_per_GPa": 3.8, "kinetic_energy_and_motion": "O 97%"}, {"frequency_cm-1": 452, "symmetry": "A2", "allowed_in": "Raman", "gruneisen_parameter": 1.52, "slope_cm-1_per_GPa": 4.8, "kinetic_energy_and_motion": "O 85%; stretches Cu–O"}, {"frequency_cm-1": 454, "symmetry": "B2", "allowed_in": "Raman and infrared", "gruneisen_parameter": 1.49, "slope_cm-1_per_GPa": 4.7, "kinetic_energy_and_motion": "O 85%; stretches Cu–O"}, {"frequency_cm-1": 460, "symmetry": "B1", "allowed_in": "Raman and infrared", "gruneisen_parameter": 1.17, "slope_cm-1_per_GPa": 3.7, "kinetic_energy_and_motion": "O 77%, Cu 22%; stretches Cu–O"}, {"frequency_cm-1": 476, "symmetry": "B2", "allowed_in": "Raman and infrared", "gruneisen_parameter": 1.06, "slope_cm-1_per_GPa": 3.5, "kinetic_energy_and_motion": "O 95%; stretches Cu–O"}, {"frequency_cm-1": 477, "symmetry": "A2", "allowed_in": "Raman", "gruneisen_parameter": 1.09, "slope_cm-1_per_GPa": 3.6, "kinetic_energy_and_motion": "O 95%; stretches Cu–O"}, {"frequency_cm-1": 478, "symmetry": "A1", "allowed_in": "Raman and infrared", "gruneisen_parameter": 1.23, "slope_cm-1_per_GPa": 4.1, "kinetic_energy_and_motion": "O 80%, Cu 18%; stretches Cu–O"}, {"frequency_cm-1": 478, "symmetry": "B1", "allowed_in": "Raman and infrared", "gruneisen_parameter": 1.23, "slope_cm-1_per_GPa": 4.1, "kinetic_energy_and_motion": "O 88%; stretches Cu–O"}, {"frequency_cm-1": 526, "symmetry": "B1", "allowed_in": "Raman and infrared", "gruneisen_parameter": 0.62, "slope_cm-1_per_GPa": 2.3, "kinetic_energy_and_motion": "O 93%; stretches Cu–O"}, {"frequency_cm-1": 528, "symmetry": "A2", "allowed_in": "Raman", "gruneisen_parameter": 1.06, "slope_cm-1_per_GPa": 3.9, "kinetic_energy_and_motion": "O 92%; stretches Cu–O"}, {"frequency_cm-1": 528, "symmetry": "B2", "allowed_in": "Raman and infrared", "gruneisen_parameter": 1.05, "slope_cm-1_per_GPa": 3.9, "kinetic_energy_and_motion": "O 92%; stretches Cu–O"}, {"frequency_cm-1": 539, "symmetry": "A2", "allowed_in": "Raman", "gruneisen_parameter": 1.06, "slope_cm-1_per_GPa": 4.0, "kinetic_energy_and_motion": "O 95%"}, {"frequency_cm-1": 542, "symmetry": "B2", "allowed_in": "Raman and infrared", "gruneisen_parameter": 1.16, "slope_cm-1_per_GPa": 4.4, "kinetic_energy_and_motion": "O 94%"}, {"frequency_cm-1": 546, "symmetry": "A1", "allowed_in": "Raman and infrared", "gruneisen_parameter": 1.11, "slope_cm-1_per_GPa": 4.2, "kinetic_energy_and_motion": "O 98%; stretches Cu–O"}, {"frequency_cm-1": 550, "symmetry": "B2", "allowed_in": "Raman and infrared", "gruneisen_parameter": 1.11, "slope_cm-1_per_GPa": 4.3, "kinetic_energy_and_motion": "O 90%; stretches Cu–O"}, {"frequency_cm-1": 550, "symmetry": "A1", "allowed_in": "Raman and infrared", "gruneisen_parameter": 1.21, "slope_cm-1_per_GPa": 4.6, "kinetic_energy_and_motion": "O 98%; stretches Cu–O"}, {"frequency_cm-1": 553, "symmetry": "A2", "allowed_in": "Raman", "gruneisen_parameter": 1.16, "slope_cm-1_per_GPa": 4.5, "kinetic_energy_and_motion": "O 90%; stretches Cu–O"}, {"frequency_cm-1": 566, "symmetry": "B1", "allowed_in": "Raman and infrared", "gruneisen_parameter": 1.34, "slope_cm-1_per_GPa": 5.3, "kinetic_energy_and_motion": "O 92%; stretches Cu–O"}, {"frequency_cm-1": 590, "symmetry": "B1", "allowed_in": "Raman and infrared", "gruneisen_parameter": 1.26, "slope_cm-1_per_GPa": 5.2, "kinetic_energy_and_motion": "O 91%; stretches Cu–O"}, {"frequency_cm-1": 604, "symmetry": "A1", "allowed_in": "Raman and infrared", "gruneisen_parameter": 1.25, "slope_cm-1_per_GPa": 5.3, "kinetic_energy_and_motion": "O 96%; stretches Cu–O"}, {"frequency_cm-1": 605, "symmetry": "B1", "allowed_in": "Raman and infrared", "gruneisen_parameter": 1.17, "slope_cm-1_per_GPa": 4.9, "kinetic_energy_and_motion": "O 93%; stretches Cu–O"}, {"frequency_cm-1": 619, "symmetry": "A1", "allowed_in": "Raman and infrared", "gruneisen_parameter": 1.21, "slope_cm-1_per_GPa": 5.2, "kinetic_energy_and_motion": "O 98%"}, {"frequency_cm-1": 623, "symmetry": "B1", "allowed_in": "Raman and infrared", "gruneisen_parameter": 1.27, "slope_cm-1_per_GPa": 5.5, "kinetic_energy_and_motion": "O 97%"}, {"frequency_cm-1": 630, "symmetry": "B2", "allowed_in": "Raman and infrared", "gruneisen_parameter": 1.19, "slope_cm-1_per_GPa": 5.2, "kinetic_energy_and_motion": "O 93%; stretches Cu–O"}, {"frequency_cm-1": 631, "symmetry": "A2", "allowed_in": "Raman", "gruneisen_parameter": 1.17, "slope_cm-1_per_GPa": 5.2, "kinetic_energy_and_motion": "O 96%; stretches Cu–O"}, {"frequency_cm-1": 633, "symmetry": "A2", "allowed_in": "Raman", "gruneisen_parameter": 1.21, "slope_cm-1_per_GPa": 5.3, "kinetic_energy_and_motion": "O 91%; stretches Cu–O"}, {"frequency_cm-1": 634, "symmetry": "B2", "allowed_in": "Raman and infrared", "gruneisen_parameter": 1.18, "slope_cm-1_per_GPa": 5.2, "kinetic_energy_and_motion": "O 93%; stretches Cu–O"}], "bulk_modulus_GPa": 144, "percent_change_of_axes_for_1_percent_of_volume": {"a": 0.3, "b": 0.46, "c": 0.24}}, "structure": {"cell": {"a": 10.577, "b": 3.296, "c": 12.3}, "sites": [["Cu", "4a", 0.0095, 0.1627, 0], ["Cu", "4a", 0.24, 0.3471, 0.1062], ["In", "4a", 0.0384, 0.291, 0.7181], ["In", "4a", 0.2116, 0.2888, 0.3885], ["O", "4a", 0.071, 0.2112, 0.1503], ["O", "4a", 0.0775, 0.7758, 0.3594], ["O", "4a", 0.1244, 0.1897, 0.5528], ["O", "4a", 0.1724, 0.7915, 0.7467], ["O", "4a", 0.1787, 0.2955, 0.9557]], "relaxed_in": "r²SCAN", "starting_structure": "a measured one from the Crystallography Open Database"}, "ground_state": {"method": "r²SCAN", "program": "dft", "energy_above_hull_meV_per_atom": 25, "magnetic_order": "antiferromagnetic"}, "notes_on_the_results": {"notes": ["A separate calculation of its harmonic spectrum, by frozen waves, found no imaginary mode at its own wavevectors.", "The remaining notes are on the crystal's structure and ground state.", "Without a U, the gap in r²SCAN of a compound with moments on an open d shell can be several times too narrow."]}, "run_times": {"this_property": ["r²SCAN relaxation in a fixed cell, 6 runs (36 atoms, 108 k-points, spin-polarised): from 2.2 min (2 steps) to 4.1 min (4 steps) on 16 vCPUs (AMD EPYC), summing to 19 min.", "r²SCAN finite-difference Γ-point phonons with their ground state, 3 runs (36 atoms, 56 k-points, spin-polarised): 43 to 67 min each on 16 vCPUs, summing to 2.6 h.", "Together these used 46 vCPU-hours."]}}